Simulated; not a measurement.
{"formula": "Sr3Au3Ge2", "space_group": "Cmcm", "property": "Bader charges", "method": {"name": "r²SCAN, with Bader's analysis of the density", "program": "our DFT code", "known_error": "In our tests on over 100 crystals, our DFT code's and VASP's mean charges of an element differed by 0.01 e in the median, and by about 0.3 e at most, in perchlorates, where our DFT code's match a calculation with all the electrons."}, "notes": ["Sites are numbered by element in the order of the structure's list, and are given only where an element's atoms differ by 0.05 e or more.", "A Bader charge is not an oxidation state: in a salt it's usually smaller, and in an alloy it also counts how the atoms share the space.", "Our own script averages the atoms' charges, and gives any maximum of the density on a bond between two like atoms of a non-metal or metalloid to those atoms.", "Electrons between the atoms, as in an electride, count as an atom's unless the density has a maximum there.", "The values leave out spin–orbit coupling."], "structure": {"cell": {"a": 4.502, "b": 11.264, "c": 17.163}, "sites": [["Sr", "4c", 0, 0.0502, 0.25], ["Sr", "8f", 0, 0.3603, 0.0799], ["Au", "4c", 0, 0.7589, 0.25], ["Au", "8f", 0, 0.0782, 0.062], ["Ge", "8f", 0, 0.3525, 0.6192]], "relaxed_in": "r²SCAN", "starting_structure": "a calculated one from the Alexandria database"}, "values": {"mean_charges_e": {"Sr": 1.43, "Au": -1.06, "Ge": -0.56}, "charges_of_unlike_sites_e": {"Au1": -1.13, "Au2": -1.02}, "mean_basin_volumes_Å3": {"Sr": 20.6, "Au": 33.4, "Ge": 27.8}}, "ground_state": {"method": "r²SCAN", "program": "our DFT code", "energy_above_hull_meV_per_atom": 44, "magnetic_order": "none"}, "run_times": {"this_property": ["Our DFT code, r²SCAN single point with Bader charges (16 atoms, 216 k-points): 39 s on 16 vCPUs (Intel Xeon)."]}}